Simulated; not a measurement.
{"formula": "Mg2SnTa2O8", "space_group": "C2/c", "property": "elastic stiffness", "method": {"name": "r²SCAN, from the stresses under small strains with the atoms relaxed, at 0 K", "program": "dft", "known_error": "In our tests of r²SCAN on semiconductors and insulators without moments, the bulk modulus was typically 6% from the measured one (167 crystals), and the shear modulus 4%, mostly too high (57)."}, "notes": ["The values leave out spin–orbit coupling.", "The remaining notes are on the crystal's structure and ground state.", "In a wide-gap oxide of Ti, V, Nb, Ta, Mo or W, the gap in r²SCAN is typically 0 to 15% below the measured edge of absorption, by our tests."], "caution": "Some of these results are doubtful; see the notes after them.", "values": {"bulk_modulus_GPa": null, "shear_modulus_GPa": null, "young_modulus_GPa": null, "poisson_ratio": null, "elastically_stable": null, "elastic_constants_GPa": null, "density_g_per_cm3": 6.71}, "structure": {"cell": {"a": 20.743, "b": 5.974, "c": 5.256, "beta": 91.94}, "sites": [["Mg", "8f", 0.2303, 0.1411, 0.2442], ["Sn", "4e", 0, 0.1899, 0.25], ["Ta", "8f", 0.1273, 0.3301, 0.7302], ["O", "8f", 0.0694, 0.1166, 0.6172], ["O", "8f", 0.0852, 0.4151, 0.0371], ["O", "8f", 0.1916, 0.3894, 0.4487], ["O", "8f", 0.1964, 0.1459, 0.8789]], "relaxed_in": "r²SCAN", "starting_structure": "a calculated one from the Materials Project"}, "ground_state": {"method": "r²SCAN", "program": "dft", "energy_above_hull_meV_per_atom": 100, "magnetic_order": "none"}, "notes_on_the_results": {"notes": ["A strain of about 1% moves atoms by up to 0.36 Å, and that cell ends about 5 meV per atom below the relaxed crystal. So the crystal is unstable, or only a small barrier keeps it from a lower structure, and there are no reliable elastic constants. Atoms of the site Sn move furthest, one of them roughly along a, under the strain ε₂ = +1%, ε₄ = −1.5% (x along a and y in the plane of a and b).", "A linear fit to the stresses all the same gives, in GPa, C₁₁ = 204, C₁₂ = 46.4, C₁₃ = 90.9, C₂₂ = 151, C₂₃ = 70.7, C₃₃ = 224, C₄₄ = 20.5, C₅₅ = 39.9, C₆₆ = −28.7, C₁₅ = −9.9, C₂₅ = −23.4, C₃₅ = 14.0, C₄₆ = −53.3 (atoms relaxed under strains of about 1%, x along a and y in the plane of a and b). By those the crystal would be mechanically unstable, but such a fit can't show that it is. These numbers may be far off, and don't count as results.", "That fit includes the lower structure's stress, so its numbers aren't this crystal's."]}, "run_times": {"this_property": ["r²SCAN relaxation in a fixed cell for the elastic constants, 8 runs (26 atoms, 60 k-points): from 18 s (6 steps) to 41 s (10 steps) on 16 vCPUs (AMD EPYC), summing to 4.0 min."]}}